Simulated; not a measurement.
{"material": "amorphous SiO₂/largely crystalline HfO₂ with an oxide layer of 50% Ce and 50% Dy", "family": "dipole layers between amorphous silica and largely crystalline hafnia", "design": {"dopant": "Ce", "codopant": "Dy", "share": 50}, "added_cations_1e14_per_cm2": {"Ce": 3.63, "Dy": 3.63}, "method": "Learned potentials made this structure. NEP89 quenched the two films, and PET-MAD relaxed them, and then, with every mass set to 25 u, melted the middle of the stack at 5000 K, held it at 3200 K for 4.5 ps, cooled it to 1400 K in 9 ps and then to 100 K, and relaxed it. r²SCAN in our DFT code at 500 eV (PAW, Γ point, dipole correction) then relaxed it for up to 12 steps, towards 0.12 eV/Å. Atoms tagged 0 stayed where the potentials put them, and those tagged 2 moved as one body. The undoped stacks' and crystalline oxides' values were calculated beforehand in our DFT code, with the same PAW files. A threshold shift is the vacuum step of a blank, which is the same stack with a layer of HfO₂, less this stack's. The learned potential is poor for open 4f shells, so it melted Y in place of Dy, and only the DFT relaxation tells the two apart. There Dy is trivalent, with its 4f electrons held in the core, so their levels are left out of the gap.", "check_against_measurements": "This method missed its check: for six elements, differences between mean shifts were 0.32 V off, where 0.25 was allowed and predicting no change gives 0.44. That supports a large change's direction, and not its size. The other quantities are unchecked. No measured shift was compared for Ce. Measured with Dy alone, in other stacks: about −0.25 V from a 1 nm cap, of which an unknown share reached the interface (Van Elshocht et al., Journal of Vacuum Science and Technology B 27, 209, 2009).", "limits": "There is no silicon channel, gate metal or fixed charge, and the layer was put at the interface by hand. The potentials have no explicit long-range electrostatics. PET-MAD's energies favour large dipoles more than r²SCAN's do, so it probably exaggerates differences between layers. The slab's free faces can set its gap. The melt's height is fixed by an assumed volume for each oxide, which the added thickness mostly repeats.", "note": "This is one small glass. Its step scatters from glass to glass by 0.6 to 1.2 V, depending on the layer, so only the mean of many is a prediction. A state's shares are as our DFT code divides it among the atoms, and another division would give other shares.", "caution": "Some of these results are doubtful; see the notes after them.", "zero_of_the_shifts": "The blank only adds HfO₂ to HfO₂, which should shift nothing, yet its vacuum step lies 0.26 ± 0.05 V from that of the stack with no layer, for an unknown cause. So the zero of these shifts is unsure by about that much, and those from the blank were mostly more negative than the measured ones.", "threshold_shift_of_all_cells_V": {"mean": -0.493, "standard_error": 0.064, "cells": 121, "mean_from_the_stack_with_no_layer": -0.224}, "r2SCAN": {"vacuum_step_hafnia_less_silica_eV": -0.789, "slab_gap_eV": 1.416, "highest_filled_state_shares": {"Si": 0.0, "O": 0.95, "Hf": 0.04, "Dy": 0.0, "Ce": 0.01}, "lowest_empty_state_shares": {"Si": 0.0, "O": 0.03, "Hf": 0.0, "Dy": 0.0, "Ce": 0.97}, "threshold_shift_V": -1.123, "largest_force_left_eV_per_angstrom": 0.935, "dopants": {"Ce": {"effective_coordination_number": 4.02, "oxygen_bond_angstrom": 2.172, "share_of_its_oxygens_on_Si": 0.72, "share_of_its_oxygens_on_Hf": 0.22}, "Dy": {"effective_coordination_number": 5.25, "oxygen_bond_angstrom": 2.246, "share_of_its_oxygens_on_Si": 0.68, "share_of_its_oxygens_on_Hf": 0.42}}, "Si_O_Si_bridges": 39, "oxygens_on_one_Si": 18, "O_O_bonds": 0}, "structure_from_the_learned_potentials": {"cell_angstrom": [10.5, 10.5, 29.0], "elements": "Si Si O O O O Si Si O Si Si Si O O Si O O O O O Si Si Si O Si Si O O Si Si O Si O O O O O Si Si O O O O O O O O O O O Si O Si O O O Si O O O Si O O O O O O O O Si Si O O O O O O O O Hf Hf O Hf Hf O O Hf O O Hf Hf O O O Hf O O O O O O O Hf O O Hf Hf Hf Hf O O Hf Hf O O O Hf Hf O O O O O O Hf O O Hf Hf O O O O Hf O O Hf O O O Hf O Hf O O O O Dy O Ce Dy Ce Ce O O Dy O O O O O O Dy O O Ce", "tags": "0101000101110111110101010110000011101111000110111011010110100001100110101222221122222221122112121212111111122221122122211121221212122111112211111111111111111111111111", "positions_angstrom": [[0.085, 1.847, 6.144], [1.684, 6.742, 10.026], [5.733, 1.923, 8.807], [0.505, 4.701, 12.163], [9.48, 2.924, 5.513], [9.494, 8.159, 6.084], [8.336, 3.964, 6.14], [2.126, 0.513, 14.044], [6.788, 7.422, 5.854], [3.008, 4.333, 10.518], [6.879, 0.847, 9.477], [4.405, 9.582, 15.167], [6.843, 3.628, 5.565], [4.218, 5.345, 10.099], [7.68, 8.594, 9.185], [8.536, 4.586, 11.582], [8.982, 9.375, 9.639], [1.962, 2.091, 14.391], [8.656, 5.58, 6.035], [9.274, 10.456, 12.245], [0.212, 9.227, 6.435], [9.916, 3.805, 11.351], [4.4, 2.756, 8.412], [7.188, 0.979, 13.593], [8.275, 7.118, 6.516], [0.051, 9.164, 9.573], [2.034, 6.821, 11.646], [4.267, 8.167, 5.073], [3.259, 9.254, 5.823], [3.869, 7.798, 8.191], [1.657, 8.867, 5.712], [5.261, 3.991, 5.826], [8.309, 1.591, 9.209], [6.148, 5.675, 11.965], [10.229, 7.001, 13.16], [4.216, 2.88, 5.201], [4.782, 5.639, 14.216], [7.659, 10.385, 12.494], [4.692, 6.809, 15.325], [3.43, 3.039, 9.64], [1.594, 2.156, 5.595], [10.28, 0.24, 5.948], [2.362, 7.375, 8.619], [4.94, 7.821, 9.387], [3.61, 9.571, 16.577], [8.092, 7.309, 8.136], [6.773, 9.871, 8.678], [4.032, 8.113, 14.559], [10.321, 2.254, 11.79], [3.715, 9.208, 7.393], [6.058, 4.927, 13.404], [0.622, 10.448, 10.361], [5.203, 6.975, 5.752], [9.249, 6.376, 16.371], [8.313, 3.641, 7.72], [3.959, 2.661, 16.256], [0.125, 0.665, 11.758], [0.012, 2.103, 7.746], [0.295, 7.62, 10.059], [4.516, 6.73, 7.192], [3.172, 1.799, 5.872], [5.078, 5.465, 5.126], [3.427, 1.845, 7.483], [1.749, 5.126, 9.794], [10.021, 3.642, 9.723], [3.462, 0.288, 5.316], [4.916, 3.97, 7.438], [7.518, 8.853, 13.113], [6.882, 0.371, 11.057], [9.313, 2.744, 8.614], [1.042, 6.121, 12.82], [0.502, 9.185, 8.054], [0.453, 2.72, 19.997], [4.38, 4.48, 22.114], [1.904, 2.725, 23.872], [4.713, 6.23, 23.926], [9.963, 2.722, 23.927], [1.904, 6.227, 23.873], [8.224, 1.02, 18.341], [9.489, 6.28, 18.515], [3.27, 9.726, 22.399], [7.153, 9.728, 23.871], [5.858, 7.976, 23.501], [0.606, 4.472, 23.502], [4.38, 0.978, 22.115], [1.852, 7.977, 21.914], [0.605, 7.973, 23.501], [2.883, 4.448, 18.309], [9.148, 9.679, 16.398], [0.609, 0.973, 23.502], [8.521, 9.726, 22.399], [10.115, 2.862, 16.473], [2.786, 7.986, 18.337], [9.633, 0.974, 22.114], [4.246, 2.804, 18.396], [7.103, 7.973, 21.914], [2.988, 9.777, 20.237], [1.904, 9.725, 23.872], [8.241, 9.701, 20.228], [7.154, 6.228, 23.874], [7.324, 7.658, 10.466], [0.236, 0.948, 18.194], [6.832, 4.491, 19.725], [0.145, 4.585, 18.324], [8.239, 2.795, 20.235], [1.502, 8.013, 19.851], [1.575, 4.507, 19.808], [3.269, 6.229, 22.4], [5.855, 0.976, 23.502], [4.712, 9.726, 23.926], [7.15, 2.725, 23.871], [4.246, 9.767, 18.591], [9.42, 9.782, 18.508], [9.963, 6.224, 23.924], [1.853, 4.476, 21.916], [7.308, 3.015, 15.926], [8.52, 2.723, 22.4], [8.52, 6.224, 22.399], [4.71, 2.729, 23.927], [5.939, 9.931, 15.468], [7.472, 5.38, 14.09], [0.253, 8.014, 18.04], [9.63, 4.472, 22.115], [8.194, 4.47, 18.144], [3.27, 2.728, 22.399], [7.102, 0.975, 21.915], [2.823, 1.079, 18.263], [5.855, 4.477, 23.503], [9.506, 2.736, 18.552], [7.1, 4.477, 21.916], [8.241, 6.234, 20.175], [1.853, 0.978, 21.914], [9.631, 7.975, 22.112], [6.784, 7.993, 19.797], [5.403, 4.546, 18.181], [2.984, 6.217, 20.245], [6.807, 1.018, 19.771], [5.725, 9.777, 20.053], [4.381, 7.978, 22.113], [9.963, 9.723, 23.926], [1.583, 0.994, 19.854], [0.419, 9.731, 19.997], [4.209, 6.195, 18.571], [5.296, 8.007, 18.347], [1.842, 5.767, 14.188], [0.432, 6.321, 20.036], [5.717, 6.212, 20.035], [8.269, 6.743, 12.341], [5.39, 0.962, 18.169], [8.853, 4.43, 15.726], [1.907, 8.066, 16.345], [6.045, 5.991, 9.794], [7.849, 8.405, 15.685], [6.17, 7.115, 15.849], [5.498, 3.419, 13.575], [1.534, 1.655, 16.526], [8.103, 8.046, 18.22], [3.001, 2.714, 20.238], [3.624, 6.437, 16.474], [3.767, 0.185, 14.118], [1.408, 0.228, 12.658], [1.459, 10.204, 15.302], [3.15, 3.965, 14.13], [5.72, 2.758, 19.917], [3.039, 3.955, 12.044], [5.937, 1.796, 15.118]]}, "structure_after_r2SCAN": {"cell_angstrom": [10.5, 10.5, 29.0], "elements": "Si Si O O O O Si Si O Si Si Si O O Si O O O O O Si Si Si O Si Si O O Si Si O Si O O O O O Si Si O O O O O O O O O O O Si O Si O O O Si O O O Si O O O O O O O O Si Si O O O O O O O O Hf Hf O Hf Hf O O Hf O O Hf Hf O O O Hf O O O O O O O Hf O O Hf Hf Hf Hf O O Hf Hf O O O Hf Hf O O O O O O Hf O O Hf Hf O O O O Hf O O Hf O O O Hf O Hf O O O O Dy O Ce Dy Ce Ce O O Dy O O O O O O Dy O O Ce", "tags": "0101000101110111110101010110000011101111000110111011010110100001100110101222221122222221122112121212111111122221122122211121221212122111112211111111111111111111111111", "positions_angstrom": [[0.085, 1.847, 6.144], [1.721, 6.864, 10.089], [5.733, 1.923, 8.807], [0.117, 5.042, 11.974], [9.48, 2.924, 5.513], [9.494, 8.159, 6.084], [8.336, 3.964, 6.14], [1.865, 1.359, 13.877], [6.788, 7.422, 5.854], [3.093, 4.324, 10.599], [6.863, 0.915, 9.466], [4.215, 10.717, 15.059], [6.843, 3.628, 5.565], [4.502, 5.121, 10.363], [7.667, 8.651, 9.122], [8.162, 4.886, 11.28], [8.963, 9.459, 9.538], [1.679, 2.892, 14.273], [8.656, 5.58, 6.035], [9.218, 10.651, 12.135], [0.212, 9.227, 6.435], [9.582, 4.089, 11.178], [4.4, 2.756, 8.412], [7.45, 1.622, 13.514], [8.275, 7.118, 6.516], [0.042, 9.34, 9.55], [1.955, 6.941, 11.757], [4.267, 8.167, 5.073], [3.259, 9.254, 5.823], [3.869, 7.798, 8.191], [1.657, 8.867, 5.712], [5.261, 3.991, 5.826], [8.327, 1.613, 9.235], [6.125, 6.322, 12.238], [10.058, 7.179, 13.288], [4.216, 2.88, 5.201], [4.614, 6.584, 14.369], [7.642, 10.892, 12.485], [4.461, 7.88, 15.338], [3.426, 3.059, 9.639], [1.594, 2.156, 5.595], [10.28, 0.24, 5.948], [2.362, 7.375, 8.619], [4.951, 7.711, 9.392], [3.352, 10.932, 16.434], [8.092, 7.309, 8.136], [6.739, 9.938, 8.7], [3.916, 9.192, 14.523], [9.874, 2.542, 11.685], [3.715, 9.208, 7.393], [6.019, 5.824, 13.797], [0.457, 10.736, 10.254], [5.203, 6.975, 5.752], [9.279, 7.882, 16.254], [8.313, 3.641, 7.72], [3.178, 3.993, 16.412], [-0.058, 1.037, 11.6], [0.012, 2.103, 7.746], [0.396, 7.863, 10.17], [4.516, 6.73, 7.192], [3.172, 1.799, 5.872], [5.078, 5.465, 5.126], [3.427, 1.845, 7.483], [1.914, 5.25, 9.894], [9.951, 3.809, 9.629], [3.462, 0.288, 5.316], [4.916, 3.97, 7.438], [7.343, 9.461, 13.242], [6.798, 0.647, 11.088], [9.313, 2.744, 8.614], [0.819, 6.281, 12.788], [0.502, 9.185, 8.054], [0.132, 4.201, 19.863], [4.054, 5.949, 22.034], [1.577, 4.194, 23.792], [4.386, 7.699, 23.846], [9.636, 4.192, 23.847], [1.578, 7.696, 23.793], [7.911, 2.541, 18.215], [9.203, 7.698, 18.46], [2.943, 11.196, 22.319], [6.826, 11.198, 23.791], [5.531, 9.445, 23.421], [0.28, 5.941, 23.422], [4.054, 2.447, 22.035], [1.526, 9.447, 21.834], [0.279, 9.442, 23.421], [2.631, 5.952, 18.326], [8.394, 11.293, 16.339], [0.282, 2.442, 23.422], [8.194, 11.195, 22.319], [10.358, 4.261, 16.388], [2.539, 9.424, 18.294], [9.306, 2.443, 22.034], [3.862, 4.242, 18.35], [6.776, 9.442, 21.834], [2.662, 11.178, 20.193], [1.577, 11.194, 23.792], [7.911, 11.164, 20.088], [6.828, 7.698, 23.794], [7.33, 7.873, 10.483], [-0.082, 2.337, 18.135], [6.563, 5.903, 19.59], [-0.073, 6.081, 18.113], [7.95, 4.254, 20.118], [1.219, 9.501, 19.794], [1.268, 5.98, 19.74], [2.943, 7.698, 22.32], [5.529, 2.445, 23.422], [4.385, 11.195, 23.846], [6.824, 4.194, 23.791], [3.971, 11.198, 18.522], [9.095, 11.252, 18.424], [9.637, 7.693, 23.844], [1.526, 5.945, 21.836], [8.084, 4.063, 15.632], [8.193, 4.192, 22.32], [8.194, 7.693, 22.319], [4.383, 4.199, 23.847], [5.764, 11.026, 15.362], [7.454, 6.421, 14.338], [-0.042, 9.57, 17.958], [9.304, 5.941, 22.035], [7.991, 5.929, 18.029], [2.944, 4.198, 22.319], [6.776, 2.444, 21.835], [2.56, 2.352, 18.319], [5.528, 5.946, 23.423], [9.222, 4.208, 18.416], [6.774, 5.947, 21.836], [7.938, 7.674, 20.1], [1.526, 2.448, 21.834], [9.305, 9.444, 22.032], [6.482, 9.42, 19.723], [5.115, 5.923, 18.07], [2.671, 7.707, 20.187], [6.491, 2.492, 19.67], [5.407, 11.242, 19.97], [4.055, 9.447, 22.033], [9.636, 11.193, 23.846], [1.247, 2.412, 19.796], [0.069, 11.183, 19.976], [3.943, 7.609, 18.537], [5.045, 9.437, 18.262], [1.425, 5.811, 14.214], [0.119, 7.787, 19.93], [5.434, 7.623, 19.946], [8.065, 7.535, 12.529], [5.147, 2.399, 17.988], [9.598, 5.898, 15.468], [1.659, 9.286, 16.348], [6.257, 5.971, 10.106], [7.571, 9.463, 15.783], [5.905, 8.18, 15.963], [5.641, 4.279, 14.125], [1.413, 2.6, 16.413], [7.841, 9.389, 18.14], [2.645, 4.165, 20.143], [3.297, 7.703, 16.431], [3.508, 1.15, 13.929], [1.287, 0.898, 12.463], [1.129, 11.023, 15.085], [3.215, 4.494, 14.225], [5.405, 4.184, 19.837], [2.935, 4.027, 12.124], [6.879, 2.612, 15.346]]}, "notes_on_the_results": {"known_limit": "Where our DFT code holds a lanthanide's 4f shell in the core, it uses pslibrary's PAW files with an added f projector. That projector was set by agreement with VASP, so a repeat in VASP isn't wholly independent. "}, "run_times": ["melt and quench of 2 cells with the learned potential PET-MAD, 64 runs (166 atoms): 2,069 to 6,482 s each on 4 vCPUs (AMD EPYC, Intel Xeon).", "r²SCAN relaxation in our DFT code, 128 runs (166 atoms): 449 to 12,205 s each on 16 vCPUs (AMD EPYC, Intel Xeon).", "HSE06 single point in our DFT code, 3 runs (166 atoms): 586 to 864 s each on 16 vCPUs (AMD EPYC, Intel Xeon)."]}